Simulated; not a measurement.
{"material": "amorphous SiO₂/largely crystalline HfO₂ with an oxide layer of Bi, at 3.6×10¹⁴ cations/cm²", "family": "thinner and thicker dipole layers between amorphous silica and largely crystalline hafnia", "design": {"dopant": "Bi", "codopant": null, "share": 50, "cations": 4}, "added_cations_1e14_per_cm2": {"Bi": 3.63}, "method": "Learned potentials made this structure. NEP89 quenched the two films, and PET-MAD relaxed them, and then, with every mass set to 25 u, melted the middle of the stack at 5000 K, held it at 3200 K for 4.5 ps, cooled it to 1400 K in 9 ps and then to 100 K, and relaxed it. r²SCAN at 500 eV (PAW, Γ point, dipole correction) then relaxed it for up to 12 steps, towards 0.12 eV/Å. Atoms tagged 0 stayed where the potentials put them, and those tagged 2 moved as one body. The undoped stacks' and crystalline oxides' values were calculated beforehand in the DFT code, with the same PAW files. A threshold shift is the vacuum step of a blank, which is the same stack with a layer of HfO₂, less this stack's. The blank's layer has as many cations as this one. What HSE06 adds to the blank is taken from a blank with eight. No cell was tested for whether bonds still join the silica to the hafnia.", "check_against_measurements": "At this dose the method failed its check. With La, Al and Y, mean shifts from the blank were 0.165 V off, where predicting no shift gives 0.166, though the three came out in the measured order. From the stack with no layer, which wasn't the check's zero, they were 0.05 V off. The measured values were interpolated or scaled from other doses, and the other elements and quantities are unchecked at this one. No measured shift was compared for Bi.", "limits": "There is no silicon channel, gate metal or fixed charge, and the layer was put at the interface by hand. The potentials have no explicit long-range electrostatics. PET-MAD's energies favour large dipoles more than r²SCAN's do, so it probably exaggerates differences between layers. The slab's free faces can set its gap. The melt's height is fixed by an assumed volume for each oxide, which the added thickness mostly repeats.", "note": "This is one small glass. Its step scatters from glass to glass by 0.6 to 1.2 V, depending on the layer, so only the mean of many is a prediction. A state's shares are as the DFT code divides it among the atoms, and another division would give other shares.", "zero_of_the_shifts": "The blank only adds HfO₂ to HfO₂, which should shift nothing, yet its vacuum step lies 0.21 ± 0.05 V from that of the stack with no layer, for an unknown cause. So the zero of these shifts is unsure by about that much, and those from the blank were mostly more negative than the measured ones.", "threshold_shift_of_all_cells_V": {"mean": -0.483, "standard_error": 0.069, "cells": 128, "mean_from_the_stack_with_no_layer": -0.269}, "r2SCAN": {"vacuum_step_hafnia_less_silica_eV": -1.357, "slab_gap_eV": 3.781, "highest_filled_state_shares": {"O": 0.89, "Si": 0.03, "Hf": 0.02, "Bi": 0.06}, "lowest_empty_state_shares": {"O": 0.4, "Si": 0.0, "Hf": 0.16, "Bi": 0.44}, "threshold_shift_V": -0.495, "largest_force_left_eV_per_angstrom": 0.788, "dopants": {"Bi": {"effective_coordination_number": 3.42, "oxygen_bond_angstrom": 2.176, "share_of_its_oxygens_on_Si": 0.64, "share_of_its_oxygens_on_Hf": 0.36}}, "Si_O_Si_bridges": 39, "oxygens_on_one_Si": 18, "O_O_bonds": 0}, "structure_from_the_learned_potentials": {"cell_angstrom": [10.5, 10.5, 28.0], "elements": "O O O O Si O Si O O O O O Si O O Si Si Si O Si Si O O O Si O Si O O Si O O O Si O O O O O Si Si O O Si O O O O O Si Si O O O O O O Si Si O Si O O O Si Si O O Si O O Si O O Hf Hf O O O O O O O O O Hf Hf O Hf O Hf Hf Hf Hf O O Hf O Hf O O O O O O O O Hf Hf O Hf Hf Hf O O O Hf O O O O O O Hf O Hf O O O O O O Hf Hf O O O Hf O O O O Hf Hf O Bi Bi O O O O O Bi Bi", "tags": "1011000011011110101110010000111011011111000100010111010000001110010100101121121211222112121112222122121112122222112222212112111112122121111222121111111111", "positions_angstrom": [[4.168, 8.706, 9.611], [8.443, 6.073, 7.743], [5.775, 7.244, 12.932], [5.034, 9.691, 11.912], [9.724, 2.888, 8.224], [2.887, 0.908, 7.929], [4.263, 3.494, 6.896], [10.034, 6.24, 5.733], [0.747, 8.94, 10.099], [1.75, 3.171, 12.516], [4.219, 4.968, 6.23], [10.129, 6.602, 9.981], [3.504, 1.744, 9.166], [4.789, 6.305, 10.571], [0.22, 7.294, 12.272], [7.697, 0.242, 5.754], [3.062, 2.594, 11.747], [8.454, 5.959, 6.11], [10.036, 1.606, 12.168], [3.052, 6.089, 14.307], [5.118, 5.986, 12.171], [3.634, 6.554, 8.091], [2.22, 6.694, 5.927], [9.596, 4.043, 11.664], [1.938, 1.7, 6.842], [7.77, 4.581, 5.519], [6.352, 8.117, 6.013], [4.83, 7.526, 5.869], [7.889, 5.527, 10.169], [5.13, 9.849, 10.314], [7.51, 2.366, 11.486], [3.028, 2.708, 6.14], [8.91, 8.83, 8.889], [9.128, 5.66, 9.135], [8.655, 2.882, 7.037], [9.295, 2.114, 9.604], [1.373, 0.992, 13.949], [1.458, 5.78, 14.323], [2.45, 1.933, 10.366], [9.09, 2.542, 11.207], [7.491, 9.409, 8.397], [9.236, 10.458, 5.31], [0.541, 7.594, 7.828], [0.588, 2.269, 13.221], [6.641, 9.567, 5.281], [3.904, 3.24, 8.489], [10.012, 4.357, 8.859], [6.648, 9.714, 9.739], [6.643, 8.289, 7.596], [3.72, 7.134, 9.644], [7.525, 9.248, 16.266], [3.442, 7.663, 14.376], [7.672, 0.173, 7.388], [10.407, 3.109, 14.396], [0.144, 10.117, 7.595], [0.609, 8.67, 5.426], [5.844, 3.1, 6.725], [0.024, 8.908, 8.676], [0.727, 7.261, 6.227], [7.322, 1.73, 5.202], [0.804, 7.433, 10.802], [4.249, 3.523, 11.264], [2.292, 6.921, 10.405], [1.306, 0.767, 5.67], [0.179, 10.134, 5.965], [3.017, 1.069, 14.193], [0.671, 2.4, 7.643], [3.569, 10.151, 14.684], [3.73, 6.478, 6.494], [7.495, 7.1, 5.467], [4.738, 0.864, 9.754], [7.357, 3.101, 6.108], [10.095, 5.548, 19.183], [2.491, 0.463, 17.765], [7.348, 7.142, 22.37], [0.811, 3.995, 18.669], [2.288, 8.772, 19.167], [8.496, 1.893, 22.798], [10.352, 0.344, 16.885], [8.822, 3.644, 20.985], [5.049, 1.882, 19.06], [4.983, 3.659, 17.175], [3.246, 5.389, 22.796], [0.848, 3.64, 20.792], [0.809, 8.892, 22.751], [9.009, 1.852, 17.419], [6.365, 3.59, 18.61], [8.497, 8.891, 22.798], [3.82, 1.906, 17.204], [6.097, 3.645, 20.786], [5.938, 7.109, 18.644], [0.813, 10.361, 18.689], [0.958, 7.108, 18.673], [7.348, 3.643, 22.372], [3.252, 8.896, 22.794], [6.056, 8.894, 22.739], [4.688, 8.895, 21.265], [2.556, 3.285, 17.966], [9.94, 8.893, 21.276], [3.251, 1.893, 22.794], [7.642, 0.301, 16.861], [3.567, 3.643, 20.977], [3.669, 1.485, 12.777], [4.916, 0.106, 17.176], [2.277, 5.616, 19.194], [3.572, 7.143, 20.985], [4.286, 7.179, 17.489], [4.687, 1.895, 21.265], [7.351, 0.141, 22.371], [0.807, 1.894, 22.753], [9.939, 1.894, 21.277], [2.101, 3.641, 22.375], [6.309, 0.167, 18.606], [7.588, 1.849, 18.911], [8.82, 7.146, 20.98], [6.051, 5.394, 22.742], [2.101, 7.143, 22.376], [6.098, 7.141, 20.784], [0.85, 7.146, 20.791], [4.991, 5.278, 19.164], [3.571, 0.145, 20.978], [4.988, 9.003, 19.168], [3.775, 5.531, 12.956], [2.106, 0.142, 22.377], [3.32, 2.161, 15.34], [3.468, 9.098, 17.606], [3.659, 5.328, 15.606], [10.354, 1.823, 19.075], [1.45, 8.478, 16.938], [0.804, 5.397, 22.743], [7.028, 5.618, 17.755], [8.494, 5.395, 22.795], [4.685, 5.392, 21.267], [3.478, 5.159, 17.56], [6.055, 1.896, 22.739], [7.025, 8.616, 17.73], [10.143, 8.784, 19.131], [4.936, 8.869, 13.754], [7.554, 3.228, 16.825], [8.824, 0.143, 20.986], [0.85, 0.142, 20.796], [6.099, 0.142, 20.785], [0.186, 4.774, 15.438], [9.935, 5.396, 21.271], [10.209, 3.453, 17.055], [6.997, 4.94, 15.707], [8.804, 5.906, 12.147], [8.932, 8.63, 15.797], [8.907, 5.53, 15.144], [1.222, 5.562, 17.083], [6.339, 4.888, 12.201], [6.394, 9.08, 15.131], [6.207, 3.676, 10.455], [0.335, 9.359, 15.34]]}, "structure_after_r2SCAN": {"cell_angstrom": [10.5, 10.5, 28.0], "elements": "O O O O Si O Si O O O O O Si O O Si Si Si O Si Si O O O Si O Si O O Si O O O Si O O O O O Si Si O O Si O O O O O Si Si O O O O O O Si Si O Si O O O Si Si O O Si O O Si O O Hf Hf O O O O O O O O O Hf Hf O Hf O Hf Hf Hf Hf O O Hf O Hf O O O O O O O O Hf Hf O Hf Hf Hf O O O Hf O O O O O O Hf O Hf O O O O O O Hf Hf O O O Hf O O O O Hf Hf O Bi Bi O O O O O Bi Bi", "tags": "1011000011011110101110010000111011011111000100010111010000001110010100101121121211222112121112222122121112122222112222212112111112122121111222121111111111", "positions_angstrom": [[4.148, 8.776, 9.468], [8.443, 6.073, 7.743], [5.511, 7.486, 13.107], [4.998, 9.775, 11.751], [9.724, 2.888, 8.224], [2.887, 0.908, 7.929], [4.263, 3.494, 6.896], [10.034, 6.24, 5.733], [0.754, 8.981, 10.087], [1.882, 2.958, 12.666], [4.219, 4.968, 6.23], [10.13, 6.612, 9.959], [3.553, 1.732, 9.143], [4.802, 6.469, 10.582], [0.189, 7.391, 12.221], [7.697, 0.242, 5.754], [3.139, 2.171, 11.985], [8.454, 5.959, 6.11], [10.029, 1.682, 12.203], [2.732, 6.363, 13.949], [5.026, 6.225, 12.217], [3.634, 6.554, 8.091], [2.22, 6.694, 5.927], [9.78, 4.123, 11.61], [1.938, 1.7, 6.842], [7.77, 4.581, 5.519], [6.352, 8.117, 6.013], [4.83, 7.526, 5.869], [7.899, 5.472, 10.185], [5.144, 9.878, 10.173], [7.589, 2.579, 11.599], [3.028, 2.708, 6.14], [8.912, 8.822, 8.878], [9.112, 5.647, 9.138], [8.655, 2.882, 7.037], [9.29, 2.137, 9.622], [1.03, 1.133, 14.284], [1.222, 5.788, 14.027], [2.622, 1.843, 10.455], [9.156, 2.655, 11.202], [7.491, 9.409, 8.397], [9.236, 10.458, 5.31], [0.541, 7.594, 7.828], [0.492, 2.4, 13.307], [6.641, 9.567, 5.281], [3.904, 3.24, 8.489], [10.012, 4.357, 8.859], [6.695, 9.691, 9.756], [6.643, 8.289, 7.596], [3.711, 7.207, 9.6], [7.003, 9.767, 16.111], [2.883, 7.961, 13.615], [7.672, 0.173, 7.388], [10.244, 3.36, 14.335], [0.144, 10.117, 7.595], [0.609, 8.67, 5.426], [5.844, 3.1, 6.725], [0.024, 8.908, 8.676], [0.727, 7.261, 6.227], [7.322, 1.73, 5.202], [0.803, 7.471, 10.763], [4.569, 2.893, 11.962], [2.292, 6.975, 10.366], [1.306, 0.767, 5.67], [0.179, 10.134, 5.965], [2.653, 0.979, 14.498], [0.671, 2.4, 7.643], [2.998, 10.086, 15.246], [3.73, 6.478, 6.494], [7.495, 7.1, 5.467], [4.863, 0.891, 9.58], [7.357, 3.101, 6.108], [9.711, 6.055, 19.018], [2.089, 1.033, 17.649], [6.948, 7.668, 22.216], [0.435, 4.518, 18.538], [1.868, 9.298, 18.971], [8.095, 2.419, 22.644], [9.881, 0.787, 16.733], [8.422, 4.17, 20.831], [4.644, 2.456, 18.922], [4.588, 4.213, 16.994], [2.845, 5.915, 22.642], [0.448, 4.166, 20.638], [0.408, 9.418, 22.597], [8.6, 2.348, 17.274], [5.965, 4.153, 18.439], [8.097, 9.417, 22.644], [3.453, 2.454, 17.136], [5.696, 4.171, 20.632], [5.511, 7.655, 18.502], [0.413, 10.847, 18.521], [0.562, 7.645, 18.517], [6.948, 4.169, 22.218], [2.851, 9.422, 22.64], [5.655, 9.42, 22.585], [4.287, 9.421, 21.111], [2.113, 3.866, 17.626], [9.539, 9.419, 21.122], [2.85, 2.419, 22.64], [7.196, 0.822, 16.672], [3.167, 4.169, 20.823], [3.259, 0.777, 12.971], [4.543, 0.667, 17.09], [1.882, 6.118, 18.997], [3.171, 7.669, 20.831], [3.878, 7.739, 17.332], [4.287, 2.421, 21.111], [6.95, 0.667, 22.217], [0.406, 2.42, 22.599], [9.538, 2.42, 21.123], [1.7, 4.167, 22.221], [5.922, 0.68, 18.482], [7.179, 2.378, 18.756], [8.42, 7.672, 20.826], [5.65, 5.92, 22.588], [1.7, 7.669, 22.222], [5.697, 7.667, 20.63], [0.449, 7.672, 20.637], [4.593, 5.81, 18.995], [3.17, 0.671, 20.824], [4.583, 9.532, 19.028], [3.632, 5.635, 12.796], [1.705, 0.668, 22.223], [3.246, 2.31, 15.184], [3.081, 9.664, 17.358], [3.384, 6.002, 15.391], [9.943, 2.326, 18.926], [0.931, 8.996, 16.839], [0.403, 5.923, 22.589], [6.629, 6.192, 17.56], [8.093, 5.921, 22.641], [4.284, 5.918, 21.113], [3.088, 5.732, 17.332], [5.654, 2.422, 22.584], [6.59, 9.171, 17.608], [9.717, 9.289, 19.001], [4.478, 9.148, 13.573], [7.177, 3.78, 16.679], [8.423, 0.669, 20.832], [0.449, 0.668, 20.642], [5.698, 0.668, 20.631], [-0.092, 5.1, 15.315], [9.534, 5.922, 21.117], [9.818, 3.942, 16.938], [6.678, 5.477, 15.51], [8.911, 5.974, 12.127], [8.336, 9.044, 15.608], [8.661, 5.844, 14.826], [0.841, 6.121, 16.86], [6.246, 5.142, 12.306], [5.816, 9.57, 15.038], [6.117, 3.729, 10.707], [-0.215, 9.719, 15.217]]}, "run_times": ["melt and quench of 2 cells with the learned potential PET-MAD, 64 runs (154 atoms): 1,754 to 5,091 s each on 4 vCPUs (AMD EPYC, Intel Xeon).", "r²SCAN relaxation, 128 runs (154 atoms): 95 to 1,143 s each on 16 vCPUs (AMD EPYC, Intel Xeon).", "HSE06 single point, 4 runs (154 atoms): 344 to 1,081 s each on 16 vCPUs (AMD EPYC, Intel Xeon)."]}